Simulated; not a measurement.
{"formula": "MnAl2WO8", "space_group": "Cmmm", "property": "dielectric response", "method": {"name": "r²SCAN+U (U = 1.7 eV on Mn and 3 eV on W) finite displacements for the vibrations and the Born charges, by forces and Berry phases, and HSE06 perturbation theory for the electronic permittivity, at 0 K, in its magnetic order and averaged over that order's domains", "program": "dft", "known_error": "In our tests of this method on magnetic insulators in which HSE06 gave a value, most of them with a U, the electronic permittivity was typically 5% from the measured one (12 crystals, whose mean errors reached 10%), and the static one typically 7% (15, many measured at room temperature, whose mean errors reached 21%)."}, "notes": ["Perturbation theory here doesn't take r²SCAN with spin, so the electronic permittivity is HSE06's, on the same structure.", "The indices and the reflectance, at normal incidence, hold well below the gap and above the vibrations, and the polarisability is by Clausius and Mossotti's relation. A single permittivity is a mean over directions, and the single index and the reflectance follow from the mean electronic permittivity. The principal indices are listed lowest first, and the birefringence is their spread.", "Tensors have x along a and y in the plane of a and b, and a Born tensor is that of the atom at its site's listed position, with a row for each direction of the field. An element's sites are numbered in the structure's order.", "The listed frequencies are harmonic, at Γ and transverse, with each degenerate set given once. Stability away from Γ wasn't calculated.", "The values leave out spin–orbit coupling.", "The remaining notes are on the crystal's structure and ground state.", "In our tests on oxides, the gap in r²SCAN with a U missed measured ones by 0.5 eV on average, and was about as often too wide as too narrow.", "r²SCAN+U can choose the wrong magnetic order, or give one to a crystal that really has none."], "caution": "Some of these results are doubtful; see the notes after them.", "structure": {"cell": {"a": 6.216, "b": 6.459, "c": 5.751}, "sites": [["Mn", "2a", 0, 0, 0], ["Al", "4l", 0, 0.5, 0.2413], ["W", "2d", 0, 0, 0.5], ["O", "4g", 0.3021, 0, 0], ["O", "4h", 0.3081, 0, 0.5], ["O", "8n", 0, 0.1958, 0.2522]], "relaxed_in": "r²SCAN+U (U = 1.7 eV on Mn and 3 eV on W)", "starting_structure": "a calculated one from the Alexandria database"}, "values": {"static_permittivity": 28.6, "electronic_permittivity": 5.05, "ionic_permittivity": 23.6, "refractive_index": 2.25, "principal_refractive_indices": [1.977, 2.298, 2.44], "birefringence": 0.463, "reflectance_below_the_gap": 0.147, "electronic_polarisability_Å3_per_formula_unit": 15.8, "static_permittivity_tensor": [[21.2, 0, 0], [0, 24.6, 0], [0, 0, 40.0]], "electronic_permittivity_tensor": [[5.28, 0, 0], [0, 3.91, 0], [0, 0, 5.95]], "born_charges_e": [{"site": "Mn", "mean": 4.09, "tensor": [[4.5, 0, 0], [0, 1.8, 0], [0, 0, 5.98]]}, {"site": "Al", "mean": 3.85, "tensor": [[4.4, 0, 0], [0, 4.12, 0], [0, 0, 3.02]]}, {"site": "W", "mean": 7.6, "tensor": [[7.32, 0, 0], [0, 4.73, 0], [0, 0, 10.75]]}, {"site": "O1", "mean": -2.34, "tensor": [[-3.92, 0, 0], [0, -1.24, 0], [0, 0, -1.86]]}, {"site": "O2", "mean": -2.55, "tensor": [[-4.31, 0, 0], [0, -1.39, 0], [0, 0, -1.95]]}, {"site": "O3", "mean": -2.4, "tensor": [[-1.04, 0, 0], [0, -2.38, 0.37], [0, 0.37, -3.79]]}], "infrared_active_frequencies_cm-1": [109, 172, 228, 325, 336, 350, 355, 365, 414, 450, 480, 540, 547, 574, 590, 649, 724], "permittivity_that_each_adds": [3.69, 7.56, 0.58, 2.33, 2.97, 0.0, 1.66, 0.66, 1.44, 0.0, 0.02, 0.1, 0.02, 1.64, 0.61, 0.22, 0.05], "other_optical_frequencies_cm-1": [164, 277, 332, 350, 353, 357, 461, 474, 485, 523, 588, 592, 668, 754, 757, 895], "highest_polar_longitudinal_frequency_cm-1": 892}, "ground_state": {"method": "r²SCAN+U", "program": "dft", "energy_above_hull_meV_per_atom": 35, "magnetic_order": "antiferromagnetic"}, "notes_on_the_results": {"notes": ["Of the 23.6 that the ions add to the mean permittivity, 7.56 comes from the vibration at 172 cm⁻¹ (kinetic energy 38% W, 35% O and 23% Al), 3.69 from that at 109 cm⁻¹ (43% W, 42% Mn and 15% O) and 2.97 from that at 336 cm⁻¹ (66% O, 19% Al and 14% Mn). The polar vibrations' mean frequency, weighted by what each adds and taken over inverse squares, is 189 cm⁻¹.", "The lowest optical vibration's kinetic energy is 43% W, 42% Mn and 15% O, and the highest one's 100% O.", "Where the gap without exact exchange is narrow or closed, as it is here, HSE06's electronic permittivity can be far off.", "The structure's symmetry forbids piezoelectricity.", "For comparison, the crystal was relaxed again and calculated wholly in PBEsol, with a U of 3.9 eV on Mn and 6.2 eV on W. Its volume there is 0.4% larger. Its gap on the k-mesh is then 1.16 eV. That gives a mean electronic permittivity of 5.95 and a static one of 25.1, with the lowest vibration at 122 cm⁻¹. That relaxation, and any run in PBEsol with phonons or Berry phases, count in this record's times, but not in its values."]}, "run_times": {"this_property": ["r²SCAN+U finite-difference Γ-point phonons with their ground state (24 atoms, 120 k-points, spin-polarised): 16 min on 16 vCPUs (Intel Xeon).", "r²SCAN+U single point with Berry-phase polarisation, 22 runs (24 atoms, 225 k-points, spin-polarised): 29 s to 2.0 min each on 16 vCPUs, summing to 26 min.", "HSE06 single point (24 atoms, 32 k-points, spin-polarised): 73 s on 16 vCPUs (Intel Xeon).", "HSE06 DFPT permittivity and Born charges with their ground state (24 atoms, 32 k-points, spin-polarised): 32 min on 32 vCPUs (Intel Xeon).", "PBEsol+U single point (24 atoms, 45 k-points, spin-polarised): 23 s on 4 vCPUs (Intel Xeon).", "PBEsol+U single point (24 atoms, 175 k-points, spin-polarised): 9 s on 16 vCPUs (AMD EPYC).", "PBEsol+U relaxation (24 atoms, 45 k-points, spin-polarised, 6 steps): 19 s on 16 vCPUs (Intel Xeon).", "PBEsol+U single point with band energies, 2 runs (24 atoms, 175 k-points, spin-polarised): 25 s (bands at 5 k-points) and 37 s (bands at 95 k-points) on 16 vCPUs (Intel Xeon).", "PBEsol+U DFPT Γ-point phonons, permittivity and Born charges with their ground state (24 atoms, 120 k-points, further k-points of its own for the field's response, spin-polarised): 4.1 min on 16 vCPUs (AMD EPYC).", "Together these used 30 vCPU-hours."]}}